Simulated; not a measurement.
{"formula": "CsSrI3", "space_group": "Cmcm", "property": "effective masses", "method": {"name": "r²SCAN+rVV10 without spin–orbit coupling or phonons, as the bare bands' conductivity masses, averaged over each edge's carriers at 300 K", "program": "The DFT code and BoltzTraP2 26.3.1", "known_error": "In our tests against HSE06 with spin–orbit coupling, r²SCAN's mean masses were 8% off for the electrons of 12 semiconductors and 13% off for the holes of nine, which were mostly too light."}, "notes": ["A carrier's mass is the harmonic mean over directions.", "The distance to the next band is the least at one k-point, among the states within 0.1 eV of the edge.", "Spin–orbit coupling on its heavy atoms can change the masses markedly.", "Coordinates of k are in the reciprocal axes of the conventional cell.", "The remaining notes are on the crystal's structure and ground state.", "The gap of a halide in r²SCAN+rVV10 is typically 25 to 35% too narrow, by our tests.", "With spin–orbit coupling a gap in r²SCAN+rVV10 is usually too narrow, so it needn't be nearer the real one than the gap without."], "caution": "The crystal's structure or ground state is in some doubt; see the notes after the results.", "values": {"electron_mass_mₑ": 0.6, "electron_masses_by_direction_mₑ": {"along a": 0.36, "along b": 0.66, "along c": 1.5}, "electron_density_of_states_mass_mₑ": 0.69, "effective_density_of_conduction_states_at_300_K_per_cm3": 1.4e+19, "conduction_bottom_at": "zone-boundary point k = (0, 1, 0)", "distance_to_the_next_conduction_band_eV": 0.12, "hole_mass_mₑ": 2.4, "hole_masses_by_direction_mₑ": {"along b": 1.6, "along a": 2.1, "along c": 7.1}, "hole_density_of_states_mass_mₑ": 4.5, "effective_density_of_valence_states_at_300_K_per_cm3": 2.4e+20, "valence_top_at": "Γ", "distance_to_the_next_valence_band_eV": 0.0}, "structure": {"cell": {"a": 4.803, "b": 15.603, "c": 12.407}, "sites": [["Cs", "4c", 0, 0.2512, 0.25], ["Sr", "4a", 0, 0, 0], ["I", "4c", 0, 0.9424, 0.25], ["I", "8f", 0, 0.3608, 0.5462]], "relaxed_in": "r²SCAN+rVV10", "starting_structure": "a calculated one from the Materials Project"}, "ground_state": {"method": "r²SCAN+rVV10", "program": "dft", "energy_above_hull_meV_per_atom": 0, "magnetic_order": "none"}, "notes_on_the_results": {"notes": ["Three bands meet at the valence top, to within 5 meV.", "The remaining notes are on the crystal's structure and ground state.", "Learned potentials relaxed some other structures of this formula and put them higher, and DFT didn't calculate them, so one may still be lower."]}, "run_times": {"this_property": ["r²SCAN+rVV10 single point with band energies, 6 runs (10 atoms, 24 k-points): from 8 s (bands at 30 k-points) to 32 s (bands at 320 k-points) on 16 vCPUs, summing to 2.0 min.", "BoltzTraP2, band interpolation and Boltzmann transport (10 atoms, 9 bands, 467 irreducible k-points): 10 s on 4 vCPUs (AMD EPYC).", "Together these used 33 vCPU-minutes."]}}